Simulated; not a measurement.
{"formula": "Ba3Al3As5", "space_group": "R-3c", "property": "point defect", "of": {"defect": "As on Al's site", "site": ["Al", "36f", 0.0315, 0.4767, 0.0489]}, "method": {"name": "DD-RSH-CAM supercell at one k-point, with the atoms held where r²SCAN+rVV10 left them after a search in PBEsol, and corrected for its size", "program": "VASP 6.6.1, with our DFT code for the band gap and the permittivities, and pydefect 0.10.1 for the correction"}, "notes": ["Only the nearest neighbours are listed, so longer bonds may be left out.", "The remaining notes are on the crystal's structure and ground state.", "The gap in r²SCAN+rVV10 is typically 20 to 30% too narrow, by our tests."], "caution": "Some of these results are doubtful; see the notes after them.", "values": {"host_band_gap_eV": 2.1, "stable_charges": [2, 0, -1, -2], "further_charges_may_be_stable": true, "transition_levels": [{"charges": "+2/0", "above_valence_band_eV": 0.35, "below_conduction_band_eV": 1.74}, {"charges": "0/-1", "above_valence_band_eV": 1.41, "below_conduction_band_eV": 0.69}, {"charges": "-1/-2", "above_valence_band_eV": 1.41, "below_conduction_band_eV": 0.69}]}, "structure": {"cell": {"a": 14.969, "c": 29.713}, "sites": [["Ba", "6a", 0, 0, 0.25], ["Ba", "12c", 0, 0, 0.1017], ["Ba", "36f", 0.0243, 0.472, 0.3272], ["Al", "18e", 0.271, 0, 0.25], ["Al", "36f", 0.0315, 0.4767, 0.0489], ["As", "18e", 0.6306, 0, 0.25], ["As", "36f", 0.0393, 0.2237, 0.9313], ["As", "36f", 0.0633, 0.1988, 0.3117]], "relaxed_in": "r²SCAN+rVV10", "starting_structure": "a measured one from the Crystallography Open Database"}, "ground_state": {"method": "r²SCAN+rVV10", "program": "our DFT code", "energy_above_hull_meV_per_atom": 0, "magnetic_order": "none"}, "notes_on_the_results": {"notes": ["Charges from +2 to −2 were calculated, in a supercell of 66 atoms whose images lie 13.1 Å apart. There, at one mean-value k-point, away from Γ, VASP relaxed 22 defect structures with PBEsol, and then, with r²SCAN+rVV10, the best at each charge that the defect held. A relaxation stops, often at its first step in the second functional, once it is predicted to gain under 4 meV more in the first or 8 meV in the second, and that gain is counted. One that runs out of steps may have up to 50 meV left. The size correction (after Kumagai and Oba) uses a static permittivity of 16.1. Of two sites it is on the one that is lowest at a charge of +2, by 0.19 eV in PBEsol. Its other charges were started only there, and on another site its levels may differ.", "VASP then ran DD-RSH-CAM on five of the defect's structures and on the perfect cell, with the atoms held. Those are the states that were stable in r²SCAN or might become so, and the hybrid hasn't tested any other charge. The valence-band top is the perfect cell's highest level, moved by r²SCAN's step from its k-point to the true top, and the gap of 2.1 eV is DD-RSH-CAM's by our DFT code. DD-RSH-CAM's share of exact exchange falls from 100% at short range to 12% at long range, which is the inverse of the crystal's electronic permittivity, and is half way between at 0.4 Å.", "As the Fermi level rises through the gap, the defect's charge goes from +2 to 0, then −1, then −2. (+2/0) lies 0.35 eV above the valence-band top and 1.74 eV below the conduction-band bottom. It takes more than one electron at once, but there the charge +1 lies 0.03 eV higher, so near that a negative U isn't shown. (0/−1) lies 1.41 eV above the valence-band top and 0.69 eV below the conduction-band bottom. (−1/−2) lies 1.41 eV above the valence-band top and 0.69 eV below the conduction-band bottom.", "Counting from the valence-band top, the study from r²SCAN+rVV10's energies, in HSE06's gap of 1.9 eV, has (+2/+1) at 0.17 eV; (+1/0) at 0.17 eV; (0/−1) at 1.22 eV; (−1/−2) at 1.31 eV. That puts (+2/+1) 1.78 eV, (+1/0) 1.78 eV, (0/−1) 0.73 eV and (−1/−2) 0.64 eV below HSE06's conduction-band bottom.", "At a charge of +2, it has 4 As at 2.39 to 2.52 Å, where Al had 4 As at 2.41 to 2.56 Å. At a charge of 0, it has 3 As at 2.36 to 2.53 Å, where Al had 4 As at 2.41 to 2.56 Å (of which 1 As is now 4.16 Å away), and lies 1.3 Å off the site. At a charge of −1, with one unpaired electron and 69% of the atoms' spin on three As, it has 3 As at 2.43 to 2.67 Å, where Al had 4 As at 2.41 to 2.56 Å (of which 1 As is now 3.96 Å away), and lies 1.1 Å off the site. At a charge of −2, it has 3 As at 2.48 to 2.87 Å, where Al had 4 As at 2.41 to 2.56 Å (of which 1 As is now 3.78 Å away), and lies 0.9 Å off the site.", "The charge −1 is stable by only 0.01 eV, which is within this method's error, so it may not be stable at all."], "on_the_method": {"known_error": "This sort of defect wasn't checked systematically, but donors' levels deeper than 0.1 eV were 0.4 eV from measured ones on average, and anion vacancies' 0.2 eV."}}, "run_times": {"this_property": ["Our DFT code, r²SCAN DFPT permittivity and Born charges with their ground state (66 atoms, 2×2×2 k-mesh, further k-points of its own for the field's response): 2.9 min on 16 vCPUs (AMD EPYC).", "Our DFT code, RPA@r²SCAN dielectric matrix at one q-point with its ground state (66 atoms, 1 k-point, 8,018 empty bands, 100 eV screening cutoff): 79 min on 16 vCPUs (AMD EPYC).", "Our DFT code, DD-RSH-CAM single point (66 atoms, 4 k-points): 14 min on 32 vCPUs (AMD EPYC).", "Our DFT code, r²SCAN single point, 2 runs (66 atoms): 17 s (9 k-points) and 25 s (3×3×3 k-mesh) on 16 vCPUs (AMD EPYC).", "Our DFT code, r²SCAN single point with band energies, 3 runs (66 atoms): from 31 s (16 k-points, bands at 4 k-points) to 75 s (9 k-points, bands at 25 k-points) on 16 vCPUs (AMD EPYC), summing to 2.9 min.", "Our DFT code, HSE06 single point (66 atoms, 4 k-points): 9.6 min on 32 vCPUs (AMD EPYC).", "Our DFT code, r²SCAN DFPT Γ-point phonons, permittivity and Born charges with their ground state (66 atoms, 2×2×2 k-mesh, further k-points of its own for the field's response): 7.6 min on 16 vCPUs (AMD EPYC).", "pydefect, finite-size charge corrections, 24 runs: 2 to 5 s each on 4 vCPUs, summing to 83 s.", "Its runs, timed or not, include those on the perfect crystal, and the semilocal search for the defect's structures."]}}